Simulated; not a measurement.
{"formula": "Pt5SnP", "space_group": "P4/mmm", "property": "electron–phonon coupling and superconductivity", "method": {"name": "Harmonic phonons and their coupling to the electrons by linear response in PBEsol, with spin–orbit coupling, and then the isotropic Eliashberg equations, with an assumed μ* of 0.13, the conventional value (arXiv:cond-mat/9604124), which we take at the phonons' root mean square energy", "program": "dft", "known_error": "In our tests on 11 heavy superconductors it gave 0.4 to 3.4 times the measured transition temperatures, and typically 0.8 times."}, "notes": ["The mesh of phonons stands for a supercell 12 Å wide. The electrons' smearing of 0.4 eV, with which the phonons were calculated, can hide a weak charge-density wave. For the sums over the Fermi surface, the phonons and their coupling were interpolated onto a much denser mesh.", "With an eighth of the points on the mesh for the Fermi surface, λ comes out within 1%, and the transition within 0.1 K. The full mesh's density of states is within 3% of the converged one. The phonons' own mesh wasn't refined. At q = (0.5, 0, 0), q = (0.5, 0, 0.5), q = (0.5, 0.5, 0) and q = (0.5, 0.5, 0.5) in the reciprocal axes of the cell that is given, where a distortion would double the primitive cell, the phonons are merely interpolated, so an instability there could be missed.", "Our own script gets the gap at 0 K, which is Δ and not 2Δ, from the isotropic transition by Mitrović's fit, the coherence length from that gap, and the penetration depth from λ and the plasma energy, as means over directions for a crystal without defects.", "It's in PBEsol since we don't run r²SCAN's linear response with spin–orbit coupling."], "caution": "Some of these results are doubtful; see the notes after them.", "values": {"electron_phonon_coupling_lambda": 0.44, "lambda_by_the_element_that_moves": {"Pt": 0.37, "Sn": 0.04, "P": 0.03}, "three_lowest_branches_share_of_lambda_percent": 38, "most_strongly_coupled_share_of_the_zone_that_gives_half_of_lambda_percent": 43, "superconducting_temperature_K": 0.3, "superconducting_temperature_at_other_mu_star_K": {"0.10": 0.59, "0.16": 0.13}, "superconducting_temperature_anisotropic_K": 0.31, "superconducting_temperature_by_mcmillans_formula_K": 0.37, "superconducting_temperature_by_allen_and_dynes_formula_K": 0.37, "superconducting_gap_meV": 0.045, "london_penetration_depth_nm": 62, "coherence_length_nm": 1600, "sommerfeld_coefficient_with_phonon_enhancement_mJ_per_K2_per_mol_of_formula_units": 8.4, "states_of_both_spins_at_fermi_level_per_eV_per_atom": 0.35, "plasma_energy_eV": 3.8, "root_mean_square_fermi_speed_1e6_m_per_s": 0.5, "coupling_weighted_logarithmic_mean_phonon_energy_meV": 8.7, "coupling_weighted_root_mean_square_phonon_energy_meV": 14, "lambda_times_mean_square_phonon_energy_meV2": 88, "phonon_energy_below_which_half_of_lambda_lies_meV": 8.7, "highest_phonon_energy_meV": 45}, "structure": {"cell": {"a": 3.956, "c": 7.11}, "sites": [["Pt", "1a", 0, 0, 0], ["Pt", "4i", 0, 0.5, 0.2997], ["Sn", "1c", 0.5, 0.5, 0], ["P", "1b", 0, 0, 0.5]], "relaxed_in": "r²SCAN", "starting_structure": "a calculated one from the Materials Project"}, "ground_state": {"method": "r²SCAN", "program": "dft", "energy_above_hull_meV_per_atom": 19, "magnetic_order": "none"}, "notes_on_the_results": {"notes": ["A separate calculation in r²SCAN, without spin–orbit coupling, found an imaginary harmonic phonon, of 1.8i meV. That instability is slight enough to be an error of the meshes or the functional, but it makes these values less sure.", "The values aren't for the structure given, but for the one to which it relaxes again in PBEsol without spin–orbit coupling, where its volume is 1.4% smaller.", "The anisotropic transition temperature is from equations that let the gap vary over the Fermi surface, and follow the density of states away from the Fermi level. At a quarter of that temperature, the middle 90% of the states at the Fermi level have gaps of 0.037 to 0.057 meV, a spread of 45% of their mean. With a transition under 1 K, that spread is unsure, and isn't among the values."]}, "run_times": {"this_property": ["PBEsol single point, 2 runs (7 atoms): 4 s (96 k-points) and 8 s (810 k-points) on 4 vCPUs (AMD EPYC).", "PBEsol relaxation (7 atoms, 384 k-points, 5 steps): 10 s on 4 vCPUs (AMD EPYC).", "PBEsol+SOC DFPT electron–phonon coupling with its ground state, Boltzmann resistivity and Eliashberg equations (7 atoms, 486 k-points, 18-point q-mesh, 9,216-point fine k- and q-mesh): 20 min on 60 vCPUs (Intel Xeon).", "Together these used 20 vCPU-hours."]}}